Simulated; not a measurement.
{"formula": "Cs3NaPu2Cl9", "space_group": "P-3m1", "property": "orbital make-up of the electronic states", "method": {"name": "r²SCAN+U (U = 1 eV on Pu), with Löwdin's projections of the states", "program": "dft", "known_error": "We haven't tested it with a U on an f shell, and without a U another choice of orbitals often changes a share by 10 to 60% of itself, and typically moves a centre by 0.1 eV, or by 0.3 for an early metal's d and 0.7 for a metal's p."}, "notes": ["The DFT code projects the states on free atoms' orbitals, made orthogonal by Löwdin's method, and our own script averages over energy, so counts and shares are approximate.", "A shell's centre is the mean energy of the middle 80% of its filled states, over all its element's atoms, and its marks are the means around their 10% and 90% points. Its count includes its share of the bonds, so a formally empty shell has one too.", "Energies are from the Fermi level, and states are counted down to −12 eV, or −17 for Cs 5p, Pu 6d and Cl 3p. A shell may have gaps between its marks, so its centre is a mean and needn't be a level. Weight in a distant band can pull a mark far out, and the centre too.", "The U lowers the filled states of the shell that it acts on and raises the empty ones, so these figures depend on its size.", "In reality the 5f states of Pu are much changed by spin–orbit coupling and by correlation, which are left out, so their figures are only a rough guide.", "Densities of states are of both spins, and are converged to about 5%, except beside narrow peaks and in dips. Those at the Fermi level are averaged over about 0.1 eV, so beside a steep edge they take in its tail.", "The empty d shell of Cs isn't projected on, though those of Ca, Sr and Ba are. So the other atoms' figures take in part of that weight, and can read up to about a fifth higher than they would beside one of those three.", "The rest of the states lies in shells that aren't named, such as most elements' outer s, or in no orbital, as between the atoms. Most metals' empty p shells aren't projected on, so their neighbours' counts and shares take in part of that weight.", "The d shell of Pu is wide enough to take in part of the neighbours' states, so its weight in the filled states and at the Fermi level can be too high.", "These states are calculated without spin–orbit coupling, which would split Cs 5p.", "The remaining notes are on the crystal's structure and ground state.", "In our tests, r²SCAN+U put plutonium's dihalides, Pu₂Cl₅ and Pu₂Br₅ 40 to 110 meV per atom below mixtures of the metal and the trihalide. That is doubtful, since a study of the phase diagram of Pu and PuCl₃ found no lower chloride (Los Alamos report LADC-5728).", "The ground state's moments on plutonium are the spins alone, without the orbital moments that spin–orbit coupling brings. The real moments on plutonium, and their order, may be quite different, and in many such metals they vanish.", "r²SCAN+U can choose the wrong magnetic order, or give one to a crystal that really has none."], "caution": "The crystal's structure or ground state is in some doubt; see the notes after the results.", "structure": {"cell": {"a": 7.8, "c": 9.594}, "sites": [["Cs", "1a", 0, 0, 0], ["Cs", "2d", "1/3", "2/3", 0.3482], ["Na", "1b", 0, 0, 0.5], ["Pu", "2d", "1/3", "2/3", 0.8229], ["Cl", "3e", 0.5, 0, 0], ["Cl", "6i", 0.1644, 0.8356, 0.6674]], "relaxed_in": "r²SCAN+U (U = 1 eV on Pu)", "starting_structure": "a calculated one from the Alexandria database"}, "values": {"filled_shells": {"Cs 5p": {"electrons_per_atom": 6.0, "centre_eV": -10.37, "lower_mark_eV": -10.4, "upper_mark_eV": -10.3}, "Pu 6d": {"electrons_per_atom": 1.3, "centre_eV": -5.76, "lower_mark_eV": null, "upper_mark_eV": -4.9}, "Pu 5f": {"electrons_per_atom": 5.6, "centre_eV": -1.45, "lower_mark_eV": -2.7, "upper_mark_eV": -0.7}, "Cl 3p": {"electrons_per_atom": 5.5, "centre_eV": -5.21, "lower_mark_eV": -6.2, "upper_mark_eV": -4.6}}, "states_at_the_fermi_level_per_eV_per_atom": 0.38, "mean_states_per_eV_per_atom_in_ranges_from_the_fermi_level": {"−1.5 to 0 eV": 0.28, "−0.3 to 0 eV": 0.22, "0 to 0.3 eV": 0.22, "0 to 1.5 eV": 0.14}, "shares_at_the_fermi_level_percent": {"Pu 5f": 94, "Cl 3p": 4, "Pu 6d": 1, "the rest": 2}, "states_at_the_fermi_level_per_eV_per_atom_of_its_element": {"Pu 6d": 0.015, "Pu 5f": 2.66, "Cl 3p": 0.022}}, "ground_state": {"method": "r²SCAN+U", "program": "dft", "energy_above_hull_meV_per_atom": 0, "magnetic_order": "antiferromagnetic", "kind_of_order_is_decided_in_this_method": false}, "notes_on_the_results": {"notes": ["Part of Pu 6d lies far down, among the s bands, which pull its lower mark down to −9.0 eV, so that isn't given as a value.", "Within 1.5 eV of the Fermi level the density of states, per eV and atom and averaged over about 0.1 eV, is highest (1.37) at −1.15 eV. It stays above half of that from −1.28 to −1.07 eV. Unaveraged, it is under 0.002, as in a gap or a very light band, from about −1.02 to −0.18 eV.", "The remaining notes are on the crystal's structure and ground state.", "The lowest calculated mixture of competing phases rests on the fitted energy of Pu, with which that metal's compounds can be off by 1 eV for each of its atoms. Alloys and other metal-rich compounds of Pu are left out in r²SCAN+U, and one of them might lower the mixture.", "The magnetic order is undecided, since the lowest states are too close to rank with confidence.", "An order of the f orbitals strains the crystal by up to 0.4% and shifts atoms by up to 0.03 Å, which is averaged out in the structure that is given.", "The electrons with a U may settle in several states, and this is the lowest that a search found in this cell.", "The ground state's Fermi level lies about 0.2 eV above a gap of about 0.9 eV, with 2 electrons between them for every 30 atoms, and about 0.1 eV below a gap of about 0.6 eV, with 2 holes between them for every 30 atoms.", "The crystal comes out as a metal with its U, which suits insulators: a U favours moments, and an order of charges or orbitals that would open a gap can be missed."]}, "run_times": {"this_property": ["r²SCAN+U single point with density of states (30 atoms, 6×6×6 k-mesh, 10×10×10 k-mesh for the density of states, spin-polarised): 11 min on 32 vCPUs (Intel Xeon)."]}}